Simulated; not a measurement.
{"formula": "BaZrF6", "space_group": "Cmme", "property": "electronic permittivity and Born charges", "method": {"name": "HSE06 perturbation theory, with the ions held, on the structure from r²SCAN", "program": "dft", "known_error": "In our tests of HSE06 on 19 crystals without moments, the electronic permittivity was typically 2% from the measured one, and at worst 35% too low."}, "notes": ["The indices and the reflectance, at normal incidence, hold well below the gap and above the vibrations, and the polarisability is by Clausius and Mossotti's relation. A single permittivity is a mean over directions, and the single index and the reflectance follow from the mean electronic permittivity. The principal indices are listed lowest first, and the birefringence is their spread.", "Tensors have x along a and y in the plane of a and b, and a Born tensor is that of the atom at its site's listed position, with a row for each direction of the field. An element's sites are numbered in the structure's order.", "The structure's stability wasn't tested in HSE06.", "The remaining notes are on the crystal's structure and ground state.", "A real form can lie above another if it is made at high pressure or temperature. DFT can also misrank two forms, as r²SCAN puts rutile above anatase, and hcp Co above bcc.", "The gap of a halide in r²SCAN is typically 25 to 35% too narrow, by our tests."], "values": {"electronic_permittivity": 2.36, "refractive_index": 1.54, "principal_refractive_indices": [1.526, 1.54, 1.544], "birefringence": 0.018, "reflectance_below_the_gap": 0.045, "electronic_polarisability_Å3_per_formula_unit": 8.94, "electronic_permittivity_tensor": [[2.37, 0, 0], [0, 2.38, 0], [0, 0, 2.33]], "born_charges_e": [{"site": "Ba", "mean": 2.8, "tensor": [[2.54, 0, 0], [0, 3.03, 0], [0, 0, 2.83]]}, {"site": "Zr", "mean": 4.72, "tensor": [[4.93, 0, 0], [0, 4.72, 0], [0, 0, 4.52]]}, {"site": "F1", "mean": -1.24, "tensor": [[-1.77, 0, 0], [0, -1.02, -0.38], [0, -0.39, -0.93]]}, {"site": "F2", "mean": -1.26, "tensor": [[-0.98, 0.16, -0.2], [0.2, -1.42, 0.73], [-0.21, 0.73, -1.37]]}]}, "structure": {"cell": {"a": 7.626, "b": 11.514, "c": 5.464}, "sites": [["Ba", "4g", 0, 0.25, 0.4377], ["Zr", "4a", 0.25, 0, 0], ["F", "8m", 0, 0.0658, 0.1586], ["F", "16o", 0.1924, 0.1265, 0.7518]], "relaxed_in": "r²SCAN", "starting_structure": "a measured one from the Crystallography Open Database"}, "ground_state": {"method": "r²SCAN", "program": "dft", "energy_above_hull_meV_per_atom": 9, "magnetic_order": "none"}, "notes_on_the_results": {"notes": ["The remaining notes are on the crystal's structure and ground state.", "The crystal lies 9 meV per atom above another structure of this formula, a measured one (COD 2106543) in space group P2_1/c."]}, "run_times": {"this_property": ["HSE06 single point (16 atoms, 16 k-points): 9 s on 16 vCPUs (AMD EPYC).", "HSE06 DFPT permittivity and Born charges with their ground state (16 atoms, 16 k-points, further k-points of its own for the field's response): 38 s on 16 vCPUs (AMD EPYC).", "Together these used 13 vCPU-minutes."]}}